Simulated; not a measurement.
{"formula": "SrTiO3", "space_group": "P4mm", "property": "piezoelectric response", "method": {"name": "r²SCAN, from the Berry phases and stresses of strained cells, the Born charges and the vibrations at Γ, at 0 K", "program": "dft", "known_error": "In our tests of r²SCAN on three crystals like wurtzite, d₃₃ was 2 to 20% from the measured one, and a soft crystal's coefficients, or those whose electrons' and atoms' parts largely cancel, can be much further off."}, "notes": ["The remaining notes are on the crystal's structure and ground state.", "The gap in r²SCAN is typically 20 to 30% too narrow, by our tests."], "caution": "Some of these results are doubtful; see the notes after them.", "values": {"largest_longitudinal_e_C_per_m2": null, "largest_longitudinal_d_pC_per_N": null, "largest_shear_d_pC_per_N": null, "size_of_hydrostatic_d_pC_per_N": null, "largest_longitudinal_g_mV_m_per_N": null, "largest_thickness_coupling_k2_percent": null, "largest_shear_thickness_coupling_k2_percent": null, "largest_clamped_film_e31f_C_per_m2": null, "largest_harvesting_figure_GPa": null, "e_C_per_m2": null, "d_pC_per_N": null}, "structure": {"cell": {"a": 3.904, "c": 3.922}, "sites": [["Sr", "1a", 0, 0, 0], ["Ti", "1b", 0.5, 0.5, 0.4965], ["O", "1b", 0.5, 0.5, 0.0161], ["O", "2c", 0.5, 0, 0.516]], "relaxed_in": "r²SCAN", "starting_structure": "a calculated one from the Open Quantum Materials Database"}, "ground_state": {"method": "r²SCAN", "program": "dft", "energy_above_hull_meV_per_atom": 0, "magnetic_order": "none"}, "notes_on_the_results": {"notes": ["No reliable coefficients were found. The lowest vibration at Γ has a frequency of 51i cm⁻¹, which is within its error of zero, so the calculation can't tell whether the crystal would distort. That vibration's kinetic energy is 69% O and 25% Ti."]}, "run_times": {"this_property": ["r²SCAN DFPT Γ-point phonons, permittivity and Born charges with their ground state (5 atoms, 250 k-points, 250-point k-mesh for the density and further k-points of its own for the field's response): 21 s on 4 vCPUs (AMD EPYC)."]}}